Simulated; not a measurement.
{"formula": "YFeW2O8", "space_group": "P-1", "property": "band gap", "method": {"name": "HSE06, without phonons or spin–orbit coupling", "program": "dft", "known_error": "In our tests on 44 magnetic insulators of 3d metals, HSE06 missed the measured gap, mostly an edge of absorption, by 0.7 eV on average, and was usually too wide."}, "notes": ["Those differ slightly, which adds to the error of any difference between the runs, and can by itself fail a check.", "Whether the gap is direct is judged in the zone of the magnetic cell, which is twice as large as the crystal's primitive cell and folds its bands.", "Spin–orbit coupling, which is left out, may change this gap.", "An atomic sphere holds only a third to three quarters of a 4d or 5d ion's spin.", "The remaining notes are on the crystal's structure and ground state.", "The gap in r²SCAN+U may be too narrow, but a U on Mo or W can also open a gap in a crystal that is really a metal.", "The magnetic orders were compared without spin–orbit coupling, which is strong on W, and can change which is lowest.", "r²SCAN+U can choose the wrong magnetic order, or give one to a crystal that really has none."], "caution": "Some of these results are doubtful; see the notes after them.", "values": {"band_gap_eV": 0.84, "gap_type": "indirect", "least_direct_gap_eV": 0.87, "band_gap_with_spin_orbit_eV": null, "sizes_of_the_largest_moments_within_atomic_spheres_μB": {"Fe": 3.35, "W": 0.37}}, "structure": {"cell": {"a": 5.047, "b": 5.713, "c": 10.049, "alpha": 90.96, "beta": 84.73, "gamma": 88.66}, "sites": [["Y", "2i", 0.229, 0.2067, 0.2613], ["Fe", "2i", 0.2507, 0.2018, 0.7348], ["W", "2i", 0.2456, 0.6812, 0.4898], ["W", "2i", 0.2497, 0.6807, 0.0063], ["O", "2i", 0.0237, 0.4429, 0.6217], ["O", "2i", 0.0447, 0.3905, 0.0951], ["O", "2i", 0.0811, 0.8706, 0.1331], ["O", "2i", 0.1275, 0.9134, 0.6157], ["O", "2i", 0.3998, 0.8778, 0.8884], ["O", "2i", 0.3913, 0.8725, 0.3526], ["O", "2i", 0.4548, 0.3865, 0.4036], ["O", "2i", 0.4667, 0.4089, 0.891]], "relaxed_in": "r²SCAN+U (U = 2.5 eV on Fe and 3 eV on W)", "starting_structure": "a calculated one from the Materials Project"}, "ground_state": {"method": "r²SCAN+U", "program": "dft", "energy_above_hull_meV_per_atom": 32, "band_gap_eV": 0.91, "band_gap_with_spin_orbit_eV": 0.9, "magnetic_order": "antiferromagnetic"}, "notes_on_the_results": {"notes": ["HSE06 can hold up moments and open a false gap in a compound of a 4d or 5d metal that is really a metal, as many ruthenates and molybdates are.", "HSE06 with spin–orbit coupling isn't set up here for magnets. The change that the coupling makes in r²SCAN+U would leave a gap of 0.82 eV, but what it does to this partly filled shell there needn't hold in HSE06.", "The remaining notes are on the crystal's structure and ground state.", "A U works against bonds between atoms of Mo or W, and favours moments in their place. In this crystal, atoms of Mo or W have moments, and their polyhedra share edges or faces. Not all such neighbours really bond. But if these do, their moments, their couplings and the gap may be false, and a form with shorter bonds may be more stable. An oxide may also seem much more stable than it is: of 36 with such moments, the U lowered the energy above the hull in 28, and by over 100 meV per atom in 11."]}, "run_times": {"this_property": ["HSE06 single point with band energies (48 atoms, 12 k-points, bands at 6 k-points, spin-polarised): 90 s on 32 vCPUs (AMD EPYC).", "PBEsol+U single point, 2 runs (48 atoms, 8 k-points, spin-polarised): 16 to 42 s each on 4 vCPUs (Intel Xeon 6975P-C).", "PBEsol+U search for the lowest filling of the orbitals (48 atoms, 8 k-points, spin-polarised, light settings): 34 s on one H100 GPU.", "HSE06 single point with band energies (48 atoms, 12 k-points, bands at 6 k-points, spin-polarised): 10 min on 32 vCPUs (AMD EPYC).", "Together these used 6.4 vCPU-hours and 34 s of an H100."]}}